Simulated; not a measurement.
{"formula": "MgMoSn4", "space_group": "I4/mcm", "property": "Mössbauer parameters", "of": {"nucleus": "119Sn"}, "method": {"name": "r²SCAN", "program": "dft", "known_error": "In our tests its isomer shifts missed 27 measured ones by 0.12 mm/s on average, and its splittings were typically a quarter off, and too large for tin(II)."}, "notes": ["The parameters are for atoms at rest. Velocities are for the γ ray of 23.87 keV. The splitting has the sign of eQVzz, for the excited level's tabulated quadrupole moment Q of −132 mb (Stone, IAEA, INDC(NDS)-0833, 2021).", "The isomer shift is against CaSnO₃ or SnO₂, from the density at the nucleus by a straight line that is fitted to the measured shifts of 27 sites. How well it ranks similar crystals hasn't been tested.", "Spin–orbit coupling is left out, which can move the gradients at and beside Sn. In our tests it moved some heavy elements' by next to nothing, and Bi's in Bi₂Se₃ by over half.", "The remaining notes are on the crystal's structure and ground state.", "r²SCAN puts grey tin, the reference for Sn, about 0.1 eV per atom too far below white tin, the metal (against the real difference in Mehl et al., arXiv:2010.07168). So a metal's formation energy can be about 0.1 eV too high for each Sn atom, as our fit to measured intermetallics also finds, with a wide scatter. That changes its energy above the hull only where elemental Sn is a competing phase."], "structure": {"cell": {"a": 7.003, "c": 11.197}, "sites": [["Mg", "4c", 0, 0, 0], ["Mo", "4a", 0, 0, 0.25], ["Sn", "16l", 0.1541, 0.6541, 0.145]], "relaxed_in": "r²SCAN", "starting_structure": "a calculated one from the Alexandria database"}, "values": {"sites": {"Sn": {"isomer_shift_mm_per_s": 2.11, "quadrupole_splitting_mm_per_s": 1.81, "Vzz_1e21_V_per_m2": -20.4, "asymmetry": 0.67, "Vzz_axis": "at right angles to c"}}}, "ground_state": {"method": "r²SCAN", "program": "dft", "energy_above_hull_meV_per_atom": 77, "magnetic_order": "none"}, "notes_on_the_results": {"notes": ["By Löwdin's projections, Sn's valence shell holds 1.49 s and 2.72 p electrons, of which the p orbital along the axis of Vzz holds 1.08 electrons, and the two across it 0.82 each on average. These counts move charge from anions to cations, so they compare only between sites with like neighbours, and to about 0.03 electron. In our tests such counts followed large changes of a gradient, but not always those of about 10%. In a few test crystals an s electron was worth about +3.6 mm/s of shift, and a p electron −0.4."]}, "run_times": {"this_property": ["r²SCAN single point with electric field gradients (12 atoms, 9×9×9 k-mesh): 12 s on 16 vCPUs (AMD EPYC).", "r²SCAN single point with electric field gradients (12 atoms, 7×7×7 k-mesh): 15 s on 4 vCPUs (AMD EPYC).", "r²SCAN single point (12 atoms, 7×7×7 k-mesh): 34 s on 4 vCPUs (AMD EPYC).", "Together these used 6.5 vCPU-minutes."]}}